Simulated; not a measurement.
{"formula": "SrCaMg", "space_group": "P4/nmm", "property": "plasma frequency and Fermi velocity", "method": {"name": "r²SCAN", "program": "The DFT code and BoltzTraP2 26.3.1", "known_error": "In our tests on 28 metals, its plasma frequencies missed the measured ones by 13% in the median and were mostly too high, most of all in the magnets Fe and FeSn, at 1.7 and 2.6 times the measured."}, "notes": ["BoltzTraP2 interpolated the bands from 550 irreducible k-points. The sums over the Fermi surface are at 300 K, without spin–orbit coupling. The plasma frequency is Drude's, unscreened. All electrons are taken to have one mean free path λ, which isn't calculated. Correlations that make electrons heavier are left out."], "caution": "The crystal's structure or ground state is in some doubt; see the notes after the results.", "values": {"plasma_frequency_eV": 3.54, "rms_fermi_velocity_1e5_m_per_s": 4.34, "resistivity_times_mean_free_path_1e-16_ohm_m2": 18.1, "lowest_plasma_frequency_eV": 2.68, "highest_plasma_frequency_eV": 3.9, "resistivity_times_mean_free_path_along_best_axis_1e-16_ohm_m2": 15.1, "resistivity_times_mean_free_path_along_worst_axis_1e-16_ohm_m2": 29.6}, "structure": {"origin_choice": 2, "cell": {"a": 5.159, "c": 9.34}, "sites": [["Sr", "2c", 0.25, 0.25, 0.3557], ["Ca", "2a", 0.75, 0.25, 0], ["Mg", "2c", 0.25, 0.25, 0.751]], "relaxed_in": "r²SCAN", "starting_structure": "a calculated one from the Alexandria database"}, "ground_state": {"method": "r²SCAN", "program": "dft", "energy_above_hull_meV_per_atom": 82, "magnetic_order": "none"}, "notes_on_the_results": {"notes": ["The plasma frequency is 3.90 eV in the ab plane and 2.68 along c, with a root mean square of 3.54. On their own k-mesh, these sums have 1.05 states per eV and atom at the Fermi level.", "The resistivity times λ is 15.1 × 10⁻¹⁶ Ω m² in the ab plane and 29.6 along c, with a harmonic mean of 18.1.", "The remaining notes are on the crystal's structure and ground state.", "Another structure of this formula, one from Alexandria in space group I4mm, lies 41 meV per atom below the crystal."]}, "run_times": {"this_property": ["r²SCAN single point with band energies, 2 runs (6 atoms, 192 k-points): 18 s (bands at 90 k-points) and 20 s (bands at 40 k-points) on 4 vCPUs (Intel Xeon).", "r²SCAN single point with band energies, 5 runs (6 atoms, 192 k-points): from 7 s (bands at 320 k-points) to 13 s (bands at 550 k-points) on 16 vCPUs (Intel Xeon), summing to 50 s.", "BoltzTraP2, band interpolation and Boltzmann transport, 4 runs (6 atoms): from 4 s (8 bands, 40 irreducible k-points) to 7 s (9 bands, 550 irreducible k-points) on 4 vCPUs (AMD EPYC), summing to 22 s.", "Together these used 17 vCPU-minutes."]}}